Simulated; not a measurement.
{"material": "amorphous Ta₀.₇Sc₀.₃O₂.₂ on GaN", "family": "amorphous insulators on GaN and silicon carbide", "design": {"channel": "GaN", "host": "Ta", "guest": "Sc", "share": 0.3, "nitrogen": 0}, "what": "one cell of amorphous Ta₀.₇Sc₀.₃O₂.₂", "formula": "Sc9Ta21O66", "method": "Quenched from the melt with the learned potential PET-MAD, which also gave the vibrations, and relaxed with its cell in r²SCAN (our DFT code). The gap with vibrations is from one snapshot, so its difference from the gap at rest is noisy. A gap is at Γ. It passes over one filled level for every 20 anions, and up to as many empty ones that are spread over fewer than ten atoms. The optical permittivity is from r²SCAN in VASP.", "check_against_measurements": {"summary": "Barriers for holes were compared with 18 photoemission values from three groups, mostly of simple oxides on GaN. A change of insulator within one group's values was 0.63 eV off, against 1.03 eV for predicting no change, but among the metal oxides alone it was hardly better than predicting no change. Barriers for electrons failed the same check (1.6 eV off, no better than no change), and oxynitrides, the interface's own dipole and the other properties are unchecked.", "properties": {"barrier for holes": {"bar": "missed, with an error in a change of 0.63 eV, where 0.5 was allowed and predicting no change gives 1.03", "least_change_taken_as_resolved": "0.65 eV"}}, "failed": {"barrier for electrons": "an error in a change of 1.63 eV, against a bar of 0.50 and 1.60 for predicting no change"}}, "known_limit": "Against 12 measured cases on GaN and SiC, ten of this method's conduction edges were within about 0.8 eV, as often high as low. MgO's was about 3 eV too low, and that of an oxide of Al and Ti 1.5 eV too high. So a change in the barrier for electrons between insulators was no better than predicting none.", "caveats": ["By our own rule, a cell is partly crystallised if its cations' strongest Bragg peak is over half a perfect crystal's. Glassy ones have 0.15 to 0.4 of it, and some lie between.", "The hybrid's gaps of these glasses can miss those of real films by about 2 eV either way. Silica's is 9.9 eV against a measured 8.9 (Afanas'ev and Stesmans, 2000), and MgO's barriers on GaN are 2.3 eV for holes and 0.1 for electrons, against a measured 1.2 and 2.8 (Supardan and colleagues, 2019)."], "quench_ps": 14.1, "partly_crystallised": false, "density_g_cm3": 6.207, "optical_permittivity_zz": 3.902, "gap_ev": {"r2scan": 3.966, "hse06": 5.028, "dielectric_dependent_pbe0": 5.855, "dielectric_dependent_pbe0_with_vibrations": 5.72}, "cations": {"Sc": {"anions_around": 6.111, "median_bond_angstrom": 2.151}, "Ta": {"anions_around": 5.571, "median_bond_angstrom": 1.955}}, "largest_force_left_ev_angstrom": 0.041, "structure_from_learned_potential": {"lattice_angstrom": [[11.28, 0.0, 0.0], [0.0, 11.28, 0.0], [0.0, 0.0, 11.28]], "sites_fractional": [["Sc", 0.1245, 0.4866, 0.9681], ["O", 0.1293, 0.8764, 0.3252], ["O", 0.8203, 0.3586, 0.8254], ["O", 0.9258, 0.354, 0.2555], ["Ta", 0.9145, 0.1938, 0.239], ["Ta", 0.487, 0.3314, 0.8256], ["Ta", 0.3924, 0.3717, 0.1306], ["Ta", 0.8335, 0.6937, 0.6128], ["O", 0.7652, 0.7312, 0.4712], ["O", 0.8184, 0.3377, 0.5924], ["O", 0.4487, 0.9913, 0.9556], ["Ta", 0.3411, 0.0401, 0.5343], ["O", 0.3777, 0.2, 0.811], ["O", 0.8324, 0.1829, 0.0944], ["O", 0.9673, 0.4761, 0.0698], ["Ta", 0.0929, 0.6376, 0.5363], ["Ta", 0.318, 0.7173, 0.904], ["O", 0.4753, 0.1353, 0.5221], ["Sc", 0.6634, 0.4065, 0.5958], ["O", 0.5882, 0.247, 0.6924], ["O", 0.5699, 0.46, 0.7545], ["O", 0.7344, 0.5619, 0.6545], ["O", 0.1324, 0.5801, 0.1515], ["O", 0.6162, 0.0744, 0.0815], ["O", 0.6839, 0.0551, 0.537], ["Sc", 0.4966, 0.4425, 0.3727], ["O", 0.2386, 0.0761, 0.6604], ["O", 0.2576, 0.0003, 0.1645], ["Ta", 0.1384, 0.0261, 0.272], ["Sc", 0.6293, 0.6456, 0.7908], ["Sc", 0.2186, 0.2588, 0.7227], ["O", 0.2283, 0.38, 0.099], ["O", 0.1583, 0.316, 0.8997], ["O", 0.0731, 0.6313, 0.3727], ["Sc", 0.1648, 0.7497, 0.1877], ["Sc", 0.441, 0.0314, 0.138], ["O", 0.4547, 0.9896, 0.6833], ["Ta", 0.1974, 0.2036, 0.0198], ["O", 0.3575, 0.1963, 0.0865], ["O", 0.7393, 0.3935, 0.0585], ["Ta", 0.6116, 0.932, 0.9552], ["O", 0.9496, 0.5443, 0.5908], ["O", 0.521, 0.0718, 0.3004], ["O", 0.0813, 0.172, 0.1353], ["O", 0.4181, 0.5352, 0.5097], ["O", 0.9898, 0.7844, 0.127], ["Ta", 0.49, 0.7027, 0.1672], ["O", 0.2925, 0.8428, 0.8034], ["O", 0.255, 0.0942, 0.3908], ["O", 0.1911, 0.0781, 0.9187], ["O", 0.3684, 0.8915, 0.4789], ["O", 0.6576, 0.5154, 0.4127], ["Ta", 0.6673, 0.2381, 0.0724], ["O", 0.9974, 0.7599, 0.5968], ["Ta", 0.6188, 0.1462, 0.4038], ["Ta", 0.5919, 0.082, 0.6745], ["O", 0.6456, 0.6337, 0.1686], ["O", 0.3492, 0.3217, 0.3121], ["O", 0.3373, 0.7288, 0.2553], ["O", 0.866, 0.584, 0.2793], ["O", 0.4366, 0.6561, 0.0161], ["O", 0.6039, 0.2504, 0.9224], ["O", 0.2457, 0.2874, 0.5418], ["O", 0.4273, 0.6487, 0.7507], ["O", 0.3467, 0.4003, 0.727], ["Ta", 0.8677, 0.8823, 0.1556], ["O", 0.77, 0.1625, 0.3244], ["Ta", 0.3309, 0.5522, 0.6555], ["Sc", 0.3267, 0.0113, 0.8225], ["Ta", 0.7137, 0.6494, 0.3253], ["O", 0.5436, 0.7126, 0.3483], ["Ta", 0.84, 0.471, 0.95], ["O", 0.0598, 0.1755, 0.3535], ["O", 0.1648, 0.5113, 0.6309], ["O", 0.9864, 0.4995, 0.8428], ["Ta", 0.0114, 0.5083, 0.2451], ["O", 0.1167, 0.4133, 0.3511], ["O", 0.772, 0.8143, 0.2641], ["Ta", 0.9316, 0.4004, 0.6978], ["O", 0.7505, 0.7751, 0.7232], ["O", 0.5258, 0.8597, 0.1243], ["O", 0.7493, 0.599, 0.9126], ["O", 0.5907, 0.3059, 0.4429], ["O", 0.5764, 0.7924, 0.8852], ["O", 0.4409, 0.5111, 0.2149], ["Sc", 0.3851, 0.7275, 0.4256], ["O", 0.4372, 0.4056, 0.9725], ["O", 0.255, 0.6928, 0.5539], ["Ta", 0.2048, 0.2798, 0.3891], ["O", 0.9561, 0.0117, 0.2297], ["O", 0.2277, 0.7748, 0.0274], ["O", 0.5524, 0.2973, 0.1795], ["O", 0.6592, 0.0231, 0.815], ["O", 0.7719, 0.9028, 0.0208], ["O", 0.2267, 0.5871, 0.8574], ["O", 0.0448, 0.2881, 0.6875]]}, "structure_after_r2scan": {"lattice_angstrom": [[11.029, -0.036, 0.103], [-0.036, 11.602, -0.088], [0.103, -0.088, 10.999]], "sites_fractional": [["Sc", 0.138, 0.4935, 0.9792], ["O", 0.1203, 0.8722, 0.3296], ["O", 0.821, 0.3976, 0.7876], ["O", 0.9171, 0.3475, 0.2519], ["Ta", 0.9132, 0.1915, 0.2329], ["Ta", 0.5004, 0.3346, 0.8159], ["Ta", 0.4035, 0.3626, 0.1431], ["Ta", 0.8205, 0.7231, 0.6276], ["O", 0.7484, 0.7527, 0.481], ["O", 0.8675, 0.3871, 0.5586], ["O", 0.4373, 0.9902, 0.9543], ["Ta", 0.3405, 0.0298, 0.5258], ["O", 0.4193, 0.1791, 0.77], ["O", 0.8358, 0.1734, 0.0799], ["O", 0.9663, 0.4735, 0.0742], ["Ta", 0.0808, 0.6572, 0.5489], ["Ta", 0.3474, 0.7193, 0.8969], ["O", 0.4615, 0.1479, 0.5228], ["Sc", 0.6994, 0.4207, 0.6023], ["O", 0.6108, 0.269, 0.6788], ["O", 0.5838, 0.4662, 0.7776], ["O", 0.7143, 0.5929, 0.6532], ["O", 0.1315, 0.5769, 0.1591], ["O", 0.6126, 0.064, 0.0689], ["O", 0.6717, 0.0752, 0.5407], ["Sc", 0.4979, 0.4457, 0.3905], ["O", 0.2295, 0.0615, 0.6504], ["O", 0.2437, 0.9866, 0.1528], ["Ta", 0.1302, 0.0158, 0.2722], ["Sc", 0.6237, 0.6466, 0.8079], ["Sc", 0.2171, 0.2379, 0.7328], ["O", 0.2334, 0.3756, 0.1112], ["O", 0.1775, 0.3314, 0.9013], ["O", 0.0751, 0.6245, 0.3854], ["Sc", 0.1643, 0.7441, 0.1902], ["Sc", 0.4328, 0.0226, 0.1406], ["O", 0.4507, 0.9798, 0.663], ["Ta", 0.2018, 0.2167, 0.0212], ["O", 0.3539, 0.1892, 0.0974], ["O", 0.7414, 0.3781, 0.0343], ["Ta", 0.6041, 0.9298, 0.9437], ["O", 0.94, 0.5914, 0.6341], ["O", 0.5124, 0.0705, 0.3012], ["O", 0.076, 0.1758, 0.1253], ["O", 0.3969, 0.5331, 0.5148], ["O", 0.9954, 0.7833, 0.1089], ["Ta", 0.4877, 0.696, 0.1689], ["O", 0.2859, 0.8373, 0.8067], ["O", 0.2528, 0.093, 0.3813], ["O", 0.2052, 0.1143, 0.8877], ["O", 0.3534, 0.8841, 0.4617], ["O", 0.6591, 0.5237, 0.4276], ["Ta", 0.6712, 0.2243, 0.0597], ["O", 0.9862, 0.7886, 0.5827], ["Ta", 0.611, 0.1552, 0.403], ["Ta", 0.569, 0.105, 0.6809], ["O", 0.6503, 0.6393, 0.1757], ["O", 0.3552, 0.318, 0.3217], ["O", 0.3316, 0.7098, 0.2646], ["O", 0.866, 0.5796, 0.2958], ["O", 0.4591, 0.6342, 0.0124], ["O", 0.6109, 0.2349, 0.9058], ["O", 0.2309, 0.279, 0.547], ["O", 0.4353, 0.6388, 0.741], ["O", 0.3508, 0.3913, 0.7276], ["Ta", 0.8688, 0.8757, 0.1429], ["O", 0.7668, 0.1562, 0.3183], ["Ta", 0.3129, 0.5431, 0.6722], ["Sc", 0.3252, 0.0005, 0.8106], ["Ta", 0.7116, 0.6565, 0.3385], ["O", 0.5382, 0.7082, 0.3578], ["Ta", 0.8431, 0.4753, 0.944], ["O", 0.0519, 0.1685, 0.3504], ["O", 0.1384, 0.5045, 0.6309], ["O", 0.005, 0.4983, 0.8532], ["Ta", 0.0071, 0.4992, 0.2528], ["O", 0.1124, 0.4028, 0.3537], ["O", 0.7849, 0.8074, 0.2631], ["Ta", 0.971, 0.4189, 0.6892], ["O", 0.7437, 0.7909, 0.7567], ["O", 0.5125, 0.8507, 0.1252], ["O", 0.7569, 0.6057, 0.9266], ["O", 0.6005, 0.3132, 0.4426], ["O", 0.5288, 0.7953, 0.8786], ["O", 0.4523, 0.5011, 0.2209], ["Sc", 0.3767, 0.7175, 0.4391], ["O", 0.4408, 0.3829, 0.9751], ["O", 0.2461, 0.6915, 0.584], ["Ta", 0.2016, 0.2712, 0.3898], ["O", 0.9534, 0.0077, 0.2154], ["O", 0.2539, 0.7532, 0.0341], ["O", 0.5616, 0.2837, 0.1792], ["O", 0.6457, 0.0204, 0.8062], ["O", 0.7602, 0.8887, 0.0118], ["O", 0.2443, 0.5864, 0.8492], ["O", 0.0475, 0.2811, 0.7037]]}, "run_times": ["r²SCAN and HSE06 on the channel's crystal in our DFT code (4 atoms): 11 s on 16 vCPUs (Intel Xeon).", "melt, quench and vibrations of the glass with PET-MAD, 6 runs (96 atoms): 1,505 to 1,688 s each on 4 vCPUs (AMD EPYC).", "r²SCAN relaxation of the glass in our DFT code, 6 runs (96 atoms): 323 to 549 s each on 16 vCPUs (Intel Xeon).", "levels of the glass in our DFT code, once with HSE06 and twice with dielectric-dependent PBE0, 6 runs (96 atoms): 288 to 812 s each on 16 vCPUs (Intel Xeon).", "melt and quench of the insulator on the channel with PET-MAD, 10 runs (286 atoms): 1,160 to 1,697 s each on 16 vCPUs (AMD EPYC).", "r²SCAN relaxation of the stack in our DFT code, 10 runs (376 atoms): 507 to 1,589 s each on 16 vCPUs (Intel Xeon)."]}